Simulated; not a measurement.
{"formula": "C18H22Cl4N6O4Pt", "space_group": "P-1", "property": "Bader charges", "method": {"name": "r²SCAN+rVV10, with Bader's analysis of the density", "program": "our DFT code", "known_error": "In our tests on over 100 crystals, our DFT code's and VASP's mean charges of an element differed by 0.01 e in the median, and by about 0.3 e at most, in perchlorates, where our DFT code's match a calculation with all the electrons."}, "notes": ["Sites are numbered by element in the order of the structure's list, and are given only where an element's atoms differ by 0.05 e or more.", "A Bader charge is not an oxidation state: in a salt it's usually smaller, and in an alloy it also counts how the atoms share the space.", "Our own script averages the atoms' charges, and gives any maximum of the density on a bond between two like atoms of a non-metal or metalloid to those atoms.", "The values leave out spin–orbit coupling.", "The remaining notes are on the crystal's structure and ground state.", "In a crystal of molecules, the gap in r²SCAN+rVV10 was typically 35 to 45% narrower than by G₀W₀ in our tests."], "structure": {"cell": {"a": 6.445, "b": 7.915, "c": 11.905, "alpha": 73.51, "beta": 82.39, "gamma": 76.73}, "sites": [["Pt", "1a", 0, 0, 0], ["C", "2i", 0.1946, 0.7121, 0.6831], ["C", "2i", 0.2037, 0.8467, 0.5786], ["C", "2i", 0.2104, 0.535, 0.6807], ["C", "2i", 0.2265, 0.8059, 0.471], ["C", "2i", 0.2343, 0.4988, 0.5718], ["C", "2i", 0.2409, 0.6305, 0.4663], ["C", "2i", 0.3172, 0.8227, 0.8286], ["C", "2i", 0.3538, 0.4109, 0.1811], ["C", "2i", 0.4576, 0.2117, 0.2236], ["O", "2i", 0.2643, 0.2814, 0.4729], ["O", "2i", 0.2921, 0.1944, 0.6609], ["N", "2i", 0.1709, 0.7573, 0.7922], ["N", "2i", 0.2646, 0.3118, 0.5685], ["N", "2i", 0.2735, 0.9023, 0.9132], ["H", "2i", 0.0289, 0.7559, 0.8411], ["H", "2i", 0.1952, 0.9832, 0.5823], ["H", "2i", 0.1918, 0.4366, 0.2215], ["H", "2i", 0.2072, 0.4275, 0.7607], ["H", "2i", 0.2335, 0.9112, 0.3902], ["H", "2i", 0.2594, 0.5952, 0.3837], ["H", "2i", 0.3449, 0.4525, 0.086], ["H", "2i", 0.3695, 0.1269, 0.1989], ["H", "2i", 0.4033, 0.9338, 0.9357], ["H", "2i", 0.442, 0.497, 0.2041], ["H", "2i", 0.4576, 0.1716, 0.3191], ["Cl", "2i", 0.145, 0.2537, 0.9759], ["Cl", "2i", 0.1734, 0.8672, 0.1728]], "relaxed_in": "r²SCAN+rVV10", "starting_structure": "a measured one from the Crystallography Open Database"}, "values": {"mean_charges_e": {"Pt": 1.22, "C": 0.21, "O": -0.49, "N": -0.73, "H": 0.14, "Cl": -0.45}, "charges_of_unlike_sites_e": {"C1": 0.39, "C2": -0.02, "C3": 0.01, "C4": 0.0, "C5": 0.22, "C6": 0.0, "C7": 1.27, "C8": -0.01, "C9": 0.02, "N1": -1.33, "N2": 0.36, "N3": -1.22, "H1": 0.47, "H2": 0.12, "H3": 0.02, "H4": 0.16, "H5": 0.09, "H6": 0.12, "H7": 0.03, "H8": 0.05, "H9": 0.43, "H10": 0.02, "H11": 0.07}, "mean_basin_volumes_Å3": {"Pt": 13.8, "C": 9.4, "O": 16.0, "N": 11.5, "H": 5.7, "Cl": 30.7}}, "ground_state": {"method": "r²SCAN+rVV10", "program": "our DFT code", "energy_above_hull_meV_per_atom": 342, "magnetic_order": "none"}, "run_times": {"this_property": ["Our DFT code, r²SCAN+rVV10 single point with Bader charges (55 atoms, 90 k-points): 45 s on 16 vCPUs (AMD EPYC)."]}}